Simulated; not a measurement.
{"formula": "ThCr2B6", "space_group": "Immm", "property": "surface energy and work function", "of": {"face": "(1 0 0)", "termination": "ThCr2B6, with ThCr2B6 at 1.55 Å beneath it as cut"}, "method": {"name": "r²SCAN on a slab", "program": "dft", "known_error": "In our r²SCAN tests, work functions were 0.2 eV too low on average and up to 0.7 (37 faces of 16 crystals), and five elements' mean surface energies within 21% of measurement; compounds' are untested."}, "notes": ["The slab has no spin, so any moment that Cr would take up at the face is left out.", "The surface stress is rough: in our test on one face of a metal, it went from 0.8 to 1.9 N/m with the mesh and the thickness.", "The slab is bare and stoichiometric. A learned potential (PET-OMat) chose its cut and starting positions, from which r²SCAN relaxed it. A reconstruction may have been missed, and no other thickness was tried.", "The values leave out spin–orbit coupling."], "structure": {"cell": {"a": 3.107, "b": 6.553, "c": 8.341}, "sites": [["Th", "2a", 0, 0, 0], ["Cr", "4j", 0.5, 0, 0.3453], ["B", "4h", 0, 0.1404, 0.5], ["B", "8l", 0, 0.2361, 0.3035]], "relaxed_in": "r²SCAN", "starting_structure": "a measured one from the Crystallography Open Database", "slab": {"atoms": 63, "thickness_A": 10.9, "surface_cell": {"a": 6.55, "b": 8.34, "gamma": 90.0}}}, "values": {"surface_energy_J_per_m2": 2.86, "work_function_eV": 4.26, "tensile_surface_stress_averaged_over_directions_N_per_m": 3.5, "outer_atoms_move_out_from_slab_middle_A": {"B": {"least": -0.11, "greatest": 0.0}, "Th": 0.18, "Cr": -0.17}}, "ground_state": {"method": "r²SCAN", "program": "dft", "energy_above_hull_meV_per_atom": 0, "magnetic_order": "none"}, "notes_on_the_results": {"notes": ["The cut breaks 29.3 Cr–B (2.22 Å), 22.0 Th–B (2.82 to 2.84 Å), 7.3 B–B (1.80 Å), 7.3 Th–Cr (3.27 Å) and 3.7 Th–Th (3.11 Å) bonds per nm², for the two new faces together."]}, "run_times": {"this_property": ["The learned potential PET-OMat, first guess at the structure, which DFT may not use (9 atoms): 7 s on 4 vCPUs (AMD EPYC).", "The learned potential PET-OMat, screening and relaxations of candidate slabs, 3 runs (at most 112 atoms): from 23 s (1 face) to 3.4 min (13 faces) on 16 vCPUs, summing to 4.8 min.", "r²SCAN relaxation in a fixed cell, 2 runs (cell with vacuum): 41 s (63 atoms, 30 k-points, 6 steps) and 71 s (45 atoms, 42 k-points, 5 steps) on 16 vCPUs (Intel Xeon).", "r²SCAN relaxation in a fixed cell (27 atoms, 84 k-points, cell with vacuum, 6 steps): 3.5 min on 4 vCPUs (Intel Xeon 6975P-C).", "r²SCAN single point, 3 runs: from 20 s (9 atoms, 2,646 k-points) to 68 s (63 atoms, 63 k-points, cell with vacuum) on 16 vCPUs, summing to 1.9 min.", "r²SCAN single point, 3 runs: from 86 s (9 atoms, 2,340 k-points) to 3.5 min (27 atoms, 180 k-points, cell with vacuum) on 4 vCPUs (Intel Xeon), summing to 6.8 min.", "Together these used 3.0 vCPU-hours.", "These runs were for 3 cuts of its faces together."]}}